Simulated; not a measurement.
{"film": "amorphous In–Ga–Zn oxide (In:Ga:Zn = 2:1:3)", "defect": "one added H", "series": "Added H atoms in amorphous In–Ga–Zn oxide (In:Ga:Zn = 2:1:3), from site to site", "method": "Plane-wave PAW DFT in our DFT code, at the one k-point (¼, ¼, ¼) and at the film's own fixed lattice. r²SCAN found the structures, with the middle of a smooth cutoff at 330 eV in the searches and then at 540 eV. HSE06, DD-PBE0 and HISS are single points at those structures, at 510 eV. DD-PBE0 has 1/ε∞ = 0.26 of exact exchange, by the film's calculated ε∞, and HISS is a double range-separated hybrid. An even number of electrons was relaxed without spin, and then tested for a lower magnetic state in r²SCAN, but in the hybrids only at saddles with a narrow gap. \"HSE06, relaxed\" is no single point, but has each structure converged again in HSE06. At each charge DFT relaxed starting structures about the site, and for a full shell that stayed there a learned potential proposed more. The lowest form at the site was taken, which needn't be the lowest in the cell. Where hops were searched, it then settled, step by step, into any lower minimum that it reaches with its electrons kept, either over less than 0.2 eV or, if that minimum is no hop away, by a way no higher than its lowest hop. Values are for the settled form unless they say otherwise. H was searched throughout one sphere, of radius 3.5 Å about an O, so its forms lie at different places. At +1 it's a hydroxyl. At −1 it was searched as H⁻ on metal, and separately as a hydroxyl beside two electrons that metals trap within 4.2 Å of the H, and a level takes the lower of those in each method unless it says otherwise. That second search mostly began by drawing two metals together as the O between them made way. It had no learned potential, hops or settling, so how fast its form arises is unknown, and charge 0 wasn't started from it. A formation energy has the Fermi level at the conduction edge, counts O from ½O₂ and H from ½H₂ at rest, and has Kumagai and Oba's correction for a charge's images. A level (q/q′) is the Fermi level at which those charges tie. Levels are counted from the same method's conduction edge in the perfect cell, with its atoms at rest, so a negative one is in the gap and a positive one in the band. That edge is at Γ, from a 2×2×2 mesh. Electrons that spread over more than a quarter of the atoms are the band's, and give no value. Atoms' shares and charges, lengths and harmonic wavenumbers are r²SCAN's. A free energy adds the ideal gas and three modes for each atom that comes or goes, and no other change in the film's vibrations or edges. To see whether the glass itself had relaxed, each full shell's form was undone, with any missing O put back in the best of up to 25 holes. A form one hop away wasn't, and may include such a gain. It's the end of one of the lowest few hops, and others may end lower. In, Ga and Zn count as bonded to O within 2.65, 2.35 and 2.5 Å, and to H within 2.45, 2.2 and 2.25. A bond to O is broken or made if it passes that by 0.15 Å on both sides. Coordinates are in Å from the O, the vacant site, the H or the middle of two H.", "film's_making": "The film is modelled by 7 cubic, periodic and stoichiometric cells of 162 atoms, with no surface and no hydrogen of their own. A learned potential cooled each from a melt, at 10 K/ps from 1,900 to 700 K, at no pressure. 3 more of this film's cells were dropped for beginning to crystallise. r²SCAN relaxed the cells to zero pressure, though a cube keeps a shear stress of about 1 GPa, and aged them: it put a vacancy (neutral, and +2) or a proton at each O, or a hydride beside each metal atom, relaxed, undid that and relaxed again, and kept any form that was over 0.04 eV lower with no O–O or metal–metal bond. A wider search can still find lower ones. A sputtered or ALD film isn't made so, and its structure may differ.", "known_errors": "At 34 sites r²SCAN's search was repeated with twice the effort and another seed. Of their 60 forms, 49 kept their energy within 0.05 eV. Seven came out lower, by up to 0.4 eV (about 30% of r²SCAN's gap), and four higher, by up to 0.75. Forms in five compositions were relaxed again in cells eight times as large, in r²SCAN at the lower cutoff and with no new search. Some bare vacancies then gave their electrons to the band, and fell by 0.4 to 1.5 eV (30% of r²SCAN's gap or more), so the small cell can hold forms that a film wouldn't. They were all three neutral ones whose filled level lay within 0.3 eV of the conduction edge, three of 13 from there to 0.7, and seven of nine at +1 within 0.6, but none of 13 deeper forms. With electrons kept at the defect, 39 levels moved by 0.05 eV (root mean square; 4% of that gap), and 81 formation energies by 0.06, but 20 others, in which more than five atoms move over 0.5 Å, by 0.18 (15%). At the same structures, 16 r²SCAN levels differed in VASP by 0.04 eV, and 40 formation energies by 0.07 (root mean squares; 3 and 5% of the gap). From each method's conduction edge, 29 levels lay on average 0.57 eV higher in r²SCAN than in the RPA with G₀W₀'s edge, and 0.40 higher in HSE06 (19 and 14% of G₀W₀'s gap). DD-PBE0's and HISS's differed from the RPA's by 2 and 5% of it (root mean squares), though their gaps are 17% wider. Those tests were made before the hydroxyl was searched at −1. With about twice the starts its energy stayed within 0.05 eV at 17 of 24 sites, fell at six, by up to 0.3 eV (about 25% of r²SCAN's gap), and rose at one, by 0.4. A site then also starts from the whole cell's other minima, which lowered about one in eight, by a median of 0.3 eV and up to 1.2. Others may be missed by as much. In cells eight times as large, 20 forms with two electrons trapped beside one H were relaxed again too. Five of the nine whose filled level lay over r²SCAN's conduction edge or within 0.3 eV of it gave them to the band, but none of 11 deeper ones. With their electrons kept, their levels moved by 0.05 eV (root mean square; 3% of r²SCAN's gap). With the hydroxyl, 13 r²SCAN levels differed in VASP by 0.02 eV (2% of the gap), and 11 lay on average 0.57 eV over the RPA's, HSE06's 0.36 over, DD-PBE0's 0.04 under and HISS's 0.06 over (19, 12, 1 and 2% of G₀W₀'s gap). The correction for images puts its whole charge at the H, which by a model of two point charges lowers its level by about 0.02 eV.", "lab_check": "We found no measured thermodynamic level or formation energy of this defect in an amorphous film, so those and their trends with composition are unchecked. r²SCAN and HSE06 make H a shallow donor in crystalline ZnO, In₂O₃ and β-Ga₂O₃, as H or muonium is observed to be, while DD-PBE0 and HISS put its (+1/−1) level 0.3 eV under β-Ga₂O₃'s conduction edge. In dense amorphous InGaZnO₄ each method makes the lowest H⁺ stabler than the lowest H⁻ up to the conduction edge, in all eight cells, and in HSE06 no neutral atom was stable at any of 58 sites, as measured carriers and muons imply. A hydroxyl beside two trapped electrons, which was searched after that check, is stabler than the cell's lowest H⁺ at the edge in one of them in DD-PBE0 and HISS, and in none in r²SCAN or HSE06. With no bar set, H⁻'s filled level there (at the 50 or so sites where it stood out from the valence band) was on average 27% shallower in HSE06 than a measured state that grows with H but may be OH's, and 3 to 6% deeper in HISS and DD-PBE0. Five of hydrogen's harmonic wavenumbers in crystalline ZnO and In₂O₃ were 5.3% from measured ones in r²SCAN (root mean square, with the stretches' anharmonicity taken out), which just misses our bar of 5%. HSE06's gap of amorphous InGaZnO₄ is 21% under measured ones, and DD-PBE0's and HISS's are 8 to 9% over.", "cell": {"atoms": "In24 Ga12 Zn36 O90", "side_Å": 12.56, "film's_density_g/cm³": 6.06}, "site": "cell 1, site 143, an O that was chosen at random, apart from its cell's others", "cell's_gap_eV": {"r²SCAN": 0.93, "HSE06": 2.02, "DD-PBE0": 2.81, "HISS": 2.91, "HSE06, relaxed": 2.08}, "calculated_static_permittivity_in_the_correction": 14.4, "charges": [{"charge": "+1", "starting_structures": "54, of which 9 went to another place or bonding", "hydrogen_is": "a hydroxyl", "hydrogen": [{"nearest_O_Å": 1.022, "next_O_Å": 1.47, "between_those_O_Å": 2.48, "nearest_O's_metals": "Zn at 1.98 Å (4 O), Zn at 2.00 Å (4 O), Zn at 2.09 Å (4 O)", "Bader_charge_e": 0.63}], "from_the_chosen_site_Å": 2.99, "film's_change": {"furthest_move": "O by 1.37 Å", "move_over_0.5_Å": "2 O and 1 Zn", "bonds_broken": "2 In–O and 1 Zn–O", "bonds_made": "1 Ga–O and 2 Zn–O"}, "atoms_within_3.5_Å_xyz": "H 0.00 0.00 0.00; O -0.69 0.50 -0.57; O 0.76 -0.64 1.09; Zn -1.70 1.02 1.07; Zn 1.49 -1.77 -0.33; Zn -0.27 2.53 -0.82; Zn -1.44 -0.04 -2.33; Ga 1.31 0.72 2.33; Zn -0.15 -2.11 2.02; Zn 1.23 0.45 -2.62; O -0.68 1.08 2.65; O 1.44 -1.37 -2.19; O 1.49 2.19 -1.55; O 0.14 -3.26 -0.77; O -1.78 2.86 0.40", "H's_wavenumbers_cm⁻¹": [2604, 1212, 1053], "formation_energy_eV": {"r²SCAN": -1.36, "HSE06": -1.37, "HSE06, relaxed": -1.34}, "of_which_the_images'_correction_in_r²SCAN_eV": 0.1}, {"charge": "0", "searched_without": "any start from the hydroxyl beside trapped electrons, which with one electron may be a form too, and the lowest", "starting_structures": "2, of which 2 gave electrons to the conduction band", "no_form": "r²SCAN found none here, and the hybrids weren't tried."}, {"charge": "−1", "searched_as": "H⁻ on metal", "starting_structures": "45, of which 3 went to another place or bonding and 9 gave electrons to the conduction band", "hydrogen_is": "H on metal", "hydrogen": [{"nearest_O_Å": 2.339, "its_metals": "Zn at 1.59 Å (3 O), Zn at 1.65 Å (4 O)", "Bader_charge_e": -0.41}], "from_the_chosen_site_Å": 3.01, "film's_change": {"furthest_move": "O by 0.46 Å", "bonds_broken": "2 In–O", "bonds_made": "1 In–O, 1 Ga–O and 1 Zn–O"}, "atoms_within_3.5_Å_xyz": "H 0.00 0.00 0.00; Zn -0.70 -1.40 -0.29; Zn -0.06 0.77 1.46; O 2.12 -0.03 1.00; O -1.18 2.18 0.43; O -1.65 -0.52 -1.99; O 0.83 -2.31 -1.23; In 2.60 -1.19 -0.62; O 1.83 -0.06 -2.44; In -2.03 1.74 -1.51; O -2.31 -1.92 0.62; O -1.36 0.31 2.84; O 1.09 2.33 2.01; Zn 0.43 3.31 0.27; In 0.20 -1.21 -3.16; O 2.13 2.61 -0.35; O 0.84 -1.80 2.84; Ga 2.73 1.74 1.28", "H's_wavenumbers_cm⁻¹": [1839, 996, 683], "highest_filled_Kohn–Sham_level_with_over_8%_on_H,_where_near_or_over_the_valence_edge_eV": {"HSE06": -1.79, "DD-PBE0": -2.57, "HISS": -2.63, "HSE06, relaxed": -1.89}, "formation_energy_eV": {"r²SCAN": 0.91, "HSE06": 0.73, "DD-PBE0": 0.37, "HISS": 0.23, "HSE06, relaxed": 0.68}, "of_which_the_images'_correction_in_r²SCAN_eV": 0.1, "to_add_for_a_free_energy_eV": {"for its H, against 0.05 bar of H₂": {"100 °C": 0.33, "250 °C": 0.46}}}, {"charge": "−1", "searched_as": "a hydroxyl beside two trapped electrons", "starting_structures": "101, of which 64 gave electrons to the conduction band, 4 trapped their charge elsewhere in the film and 6 went to another place or bonding. The structure given was relaxed from a minimum of another search in this cell", "hydrogen_is": "a hydroxyl", "hydrogen": [{"nearest_O_Å": 1.036, "next_O_Å": 1.49, "between_those_O_Å": 2.5, "nearest_O's_metals": "Zn at 2.03 Å (4 O), Zn at 2.05 Å (4 O), Zn at 2.09 Å (4 O)", "Bader_charge_e": 0.63}], "trapped_electrons": {"of_the_highest_filled_level": "In with 3 O has 17% (and gains 0.61 e), In with 4 O has 14% (and gains 0.56 e)", "closest_of_those_metals": "In–In at 2.74 Å, against 3.79 in the perfect film"}, "from_the_chosen_site_Å": 3.12, "film's_change": {"furthest_move": "O by 1.56 Å", "move_over_0.5_Å": "6 O, 4 Zn and 3 In", "bonds_broken": "5 In–O and 3 Zn–O", "bonds_made": "1 In–O and 4 Zn–O"}, "atoms_within_3.5_Å_xyz": "H 0.00 0.00 0.00; O 0.87 -0.22 -0.52; O -1.40 0.04 0.51; Zn 0.92 -2.10 0.25; Zn -0.02 -0.58 -2.32; Zn 2.58 -0.05 0.68; O -0.18 -2.05 1.86; O 0.71 2.68 0.51; Zn -0.24 2.46 -1.38; O -1.14 1.12 -2.41; Zn 1.01 1.67 2.19; In -2.70 -0.01 -1.24; In -2.08 1.71 1.53; O -1.70 -1.63 -2.16; In -2.38 -1.44 1.85; O -0.62 1.24 3.07; O 2.83 -1.93 0.69", "H's_wavenumbers_cm⁻¹": [2385, 1287, 1149], "trapped_electrons'_Kohn–Sham_level_eV": {"r²SCAN": -0.28, "HSE06": -0.9, "DD-PBE0": -1.64, "HISS": -1.47, "HSE06, relaxed": -1.05}, "formation_energy_eV": {"r²SCAN": 1.03, "HSE06": 0.68, "DD-PBE0": 0.35, "HISS": 0.41, "HSE06, relaxed": 0.64}, "of_which_the_images'_correction_in_r²SCAN_eV": 0.09, "relaxed_at_+1,_in_r²SCAN_at_the_lower_cutoff": {"over_the_form_given_at_+1_eV": 0.57, "film's_furthest_atom_from_its_first_place_Å": 2.11}}], "level_(+1/−1)_from_the_conduction_edge_eV": {"r²SCAN": 1.14, "HSE06": 1.02, "DD-PBE0": 0.69, "HISS": 0.69, "HSE06, relaxed": 0.99}, "that_level_with_each_form_at_−1_eV": {"searched as H⁻ on metal": {"r²SCAN": 1.14, "HSE06": 1.05, "DD-PBE0": 0.71, "HISS": 0.69, "HSE06, relaxed": 1.01}, "searched as a hydroxyl beside two trapped electrons": {"r²SCAN": 1.2, "HSE06": 1.02, "DD-PBE0": 0.69, "HISS": 0.78, "HSE06, relaxed": 0.99}}, "stable_charge_at_the_conduction_edge,_before_any_hop": {"r²SCAN": "+1", "HSE06": "+1", "DD-PBE0": "+1", "HISS": "+1", "HSE06, relaxed": "+1"}, "those_methods_agree_on_it": true, "notes": ["In the second form at −1, in r²SCAN, the highest filled level lies over the conduction edge or within 0.3 eV of it, so in a larger cell the band may take its electrons.", "In the second form at −1, the film doesn't go back once the defect is undone, but in r²SCAN stays 0.16 eV over where it began."], "note_on_the_runs": "A run of rough relaxations has up to four, with the time of all and the steps of the longest.", "run_times": ["rough r²SCAN relaxations of a search, in our DFT code, 28 runs (162 to 163 atoms): 37 to 476 s each on 8 vCPUs (AMD EPYC, Intel Xeon).", "relaxations with a learned potential, and not DFT, 2 runs (163 atoms): 5 to 8 s each on one shared H100.", "r²SCAN relaxation and single point, in our DFT code, 6 runs (162 to 163 atoms): 146 to 267 s each on 8 vCPUs (AMD EPYC, Intel Xeon).", "single points in HSE06, DD-PBE0, HISS, with the search for lower states, in our DFT code, 2 runs (163 atoms): 593 to 598 s each on 16 vCPUs (AMD EPYC).", "HSE06 relaxation and single point, in our DFT code, 2 runs (163 atoms): 332 to 362 s each on 16 vCPUs (AMD EPYC).", "r²SCAN force constants by finite differences, in our DFT code, 3 runs (163 atoms): 236 to 847 s each on 8 vCPUs (AMD EPYC, Intel Xeon).", "rough r²SCAN relaxations of a search, in our DFT code, 30 runs (162 to 163 atoms): 158 to 2,430 s each on 4 vCPUs (AMD EPYC, Intel Xeon).", "the molecule H₂ in each method, in our DFT code (2 atoms): 46 s on one H200.", "single points in HSE06, DD-PBE0, HISS, with the search for lower states, in our DFT code (163 atoms): 41 s on one H100.", "HSE06 relaxation and single point, in our DFT code (163 atoms): 23 s on one H100.", "rough r²SCAN relaxations of a search, in our DFT code (162 atoms): 9 s on one H200.", "r²SCAN relaxation and single point, in our DFT code (162 atoms): 15 s on one H200.", "single points in HSE06, DD-PBE0, HISS, with the search for lower states, in our DFT code (162 atoms): 49 s on one H200.", "HSE06 relaxation and single point, in our DFT code (162 atoms): 23 s on one H200.", "single points in r²SCAN, HSE06, DD-PBE0, HISS, with the search for lower states, in our DFT code (162 atoms): 124 s on one H200.", "single points in HSE06, with the search for lower states, in our DFT code (162 atoms): 36 s on one H200."]}